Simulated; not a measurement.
{"material": "amorphous Hf₇₂W₂₈ oxide", "family": "optical oxide films and glasses", "design": {"base": "Hf", "second": "W", "second_percent": 28, "third": null, "third_percent": 0, "fourth": null, "fourth_percent": 0}, "nominal_atomic_percent": {"Hf": 21.95, "O": 69.51, "W": 8.54}, "method": "The learned potential PET-MAD-S 1.6 cooled 6 melts of about 100 atoms (starting temperature 4300 to 4500 K) at 96 to 99 K/ps, with its pressure corrected to DFT's, to 45% of their starting temperature, and then to 300 K in a few ps. r²SCAN+rVV10 then relaxed each glass's atoms and volume at 0 K. Springs kept the hot anions from pairing. So fast a quench leaves more disorder than a real glass has, and the composition may really crystallise or unmix. VASP then calculated the cells in r²SCAN+rVV10 at one k-point, without spin. A cell counts as relaxed if no force is over 0.15 eV/Å. A learned potential proposes how the ions follow a strain or a field, and directions in which it slides are pinned. That can leave one cell's modulus a fifth too high. The moduli are Voigt's averages, an upper bound. Neighbours are counted within 1.32 times the cation's usual distance to its three nearest anions, and their means are over the cations. The mean bond length averages each kind of bond's median. The formation energy is from the elements' crystals and molecules, whose runs had their own cutoff and k-meshes, with no correction. The electrons' responses are plain r²SCAN's. The spectrum is of independent electrons on a finer mesh, with the empty bands raised by HSE06's shift. Tauc's line is fitted where α is 30,000 to 200,000 per cm, and no gap is given where it ends well below the cells' lowest transitions. The index is at 633 nm, from ε∞ in a finite field, with that spectrum's dispersion.", "check_against_measurements": {"summary": "Against measurements on dense films and bulk glasses of oxides and oxynitrides, this method's mean error, and its root-mean-square error in a change, were: density 1% low and 5% (45 cases); Young's modulus 18% low and 21% (29 cases); index 1% high and 3% (34 cases); dielectric constant κ 3% low and 37% (76 cases); Tauc gap 13% low and 23% (31 cases, and 1 with no value). Over amorphous materials of all sorts, they were 1% high and 2% for 50 bond lengths, and 1% high and 13% for 53 coordination numbers. No formation energy or thermal conductivity was compared.", "properties": {"density": {"bar": "met", "least_change_taken_as_resolved": "12%"}, "Young's modulus": {"bar": "missed, with an error in a change of 21% (23% among films), against a bar of 11% and 64% for predicting no change", "least_change_taken_as_resolved": "26%"}, "refractive index": {"bar": "missed, with an error in a change of 4.1% among films, against a bar of 3.5% and 19% for predicting no change", "least_change_taken_as_resolved": "7%"}, "dielectric constant κ": {"bar": "missed, with an error in a change of 37% (45% among films), against a bar of 15% and 90% for predicting no change", "least_change_taken_as_resolved": "57%"}, "Tauc gap": {"bar": "missed, with an error in a change of 23%, against a bar of 9% and 39% for predicting no change", "least_change_taken_as_resolved": "26%"}, "mean bond length": {"bar": "missed, with an error in a change of 2.7% among films, against a bar of 2% and 22% for predicting no change", "least_change_taken_as_resolved": "4%"}, "mean coordination number": {"bar": "missed, with an error in a change of 13% (15% among films), against a bar of 10% and 69% for predicting no change", "least_change_taken_as_resolved": "17%"}}}, "density_g_per_cm3": {"mean": 8.123, "standard_error": 0.166, "cells": 6}, "youngs_modulus_gpa": {"mean": 110.771, "standard_error": 7.448, "cells": 6}, "refractive_index": {"mean": 2.043, "standard_error": 0.038, "cells": 4}, "static_dielectric_constant": {"mean": 15.692, "standard_error": 1.661, "cells": 4}, "tauc_gap_ev": {"mean": 4.236, "standard_error": 0.038, "cells": 4}, "mean_coordination": {"mean": 6.033, "standard_error": 0.074, "cells": 6}, "mean_bond_length_angstrom": {"mean": 2.034, "standard_error": 0.004, "cells": 6}, "formation_energy_ev_per_atom": {"mean": -3.211, "standard_error": 0.011, "cells": 6}, "reuss_lower_bound_on_youngs_modulus_gpa": 104.637, "neighbours": {"Hf": {"O": {"number": 6.371, "median_distance_angstrom": 2.1}}, "O": {"Hf": {"number": 2.017, "median_distance_angstrom": 2.1}, "W": {"number": 0.631, "median_distance_angstrom": 1.826}}, "W": {"O": {"number": 5.157, "median_distance_angstrom": 1.826}}}, "spectrum": {"note": "Near and below the gap it includes the defect states that so fast a quench leaves.", "photon_energy_ev": [3.2, 3.7, 4.2, 4.7, 5.2, 5.7, 6.2, 6.7, 7.2], "epsilon_2": [0.0, 0.0, 0.062, 0.332, 1.209, 2.267, 3.052, 3.484, 3.782]}, "notes_on_the_results": {"remarks": ["HSE06's highest filled and lowest empty levels at Γ, which may be a defect's, lie 4.08, 4.12, 4.14, 4.12 eV apart in the cells. It puts the six levels on each side of the gap 1.07 eV further apart, on average, than r²SCAN does.", "Tauc's line is fitted to the cells' mean r²SCAN spectrum of independent electrons, raised by that much, where α is 30,000 to 200,000 cm⁻¹. α first reaches 10,000 cm⁻¹ at 4.35 eV and 100,000 cm⁻¹ at 5.10 eV.", "The cells' own indices are 1.992, 1.999, 2.027, 2.150, and those cells' mean density is 8.081 g/cm³."]}, "run_times": ["melt and quench on the learned potential PET-MAD-S 1.6 (with VASP's single points, to correct its pressure), 6 runs (98 to 102 atoms): 6,976 to 23,292 s each on 4 vCPUs (AMD EPYC).", "r²SCAN+rVV10 relaxation in VASP, 6 runs (98 to 102 atoms): 517 to 1,484 s each on 16 vCPUs (AMD EPYC).", "r²SCAN response to a field in VASP, 4 runs (98 to 102 atoms): 2,393 to 4,867 s each on 16 vCPUs (AMD EPYC, Intel Xeon).", "r²SCAN response to a field in VASP (again, by damped steps, as the Born charges had missed their sum rule) (102 atoms): 4,271 s on 16 vCPUs (AMD EPYC).", "r²SCAN+rVV10 force constants in VASP, 4 runs (98 to 102 atoms): 659 to 1,352 s each on 16 vCPUs (AMD EPYC, Intel Xeon).", "r²SCAN+rVV10 elastic constants in VASP, 6 runs (98 to 102 atoms): 1,115 to 2,015 s each on 16 vCPUs (AMD EPYC, Intel Xeon).", "HSE06 levels in VASP, 4 runs (98 to 102 atoms): 232 to 283 s each on 16 vCPUs (AMD EPYC).", "r²SCAN optical spectrum in VASP, 4 runs (98 to 102 atoms): 657 to 1,189 s each on 16 vCPUs (AMD EPYC)."]}